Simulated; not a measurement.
{"formula": "SrAg2SiSe2S2", "space_group": "C2", "property": "Seebeck coefficient against doping and temperature", "of": {"carriers": "holes"}, "method": {"name": "Boltzmann equation at a constant relaxation time, on r²SCAN's bands with spin–orbit coupling", "program": "The DFT code and BoltzTraP2 26.3.1", "known_error": "In our tests on 18 doped crystals with gaps under 1 eV in r²SCAN, it missed 76 measured coefficients by 24 μV/K in the median, and nine in ten by under 100."}, "notes": ["BoltzTraP2 interpolated the bands from 273 k-points that symmetry leaves distinct, and misses further points near the edges by about 1 meV.", "Each mass is that of one parabolic band with as many holes and the same conductivity or Seebeck coefficient. Those are of the holes alone, and count the undoped crystal's own among them.", "The values without an axis are for grains of all orientations side by side. In so low a symmetry the axes are the conductivity's principal ones, which are found anew at each doping and temperature.", "While one sign of carrier conducts, the coefficient depends on how the relaxation time changes with energy, and not on its length. The second set of values has scattering in proportion to the density of states, which in doped crystals missed measurements by more, nearly always falling short, and sometimes had the wrong sign.", "The highest power factor is sought among the dopings of 10¹⁷ to 10²¹ per cm³ that give the coefficient the carriers' own sign, and leave the Fermi level within 0.5 eV of the gap.", "Doping only moves the Fermi level in the static crystal's bands, which is crude at 10²¹ per cm³. Phonon drag and polarons are left out, and whether the crystal can be so doped or so heated isn't calculated.", "The remaining notes are on the crystal's structure and ground state.", "r²SCAN puts Cu's and Ag's filled d levels too high, so such a compound's gap is typically 0.6 to 1.1 eV too narrow, and can close."], "caution": "Some of these results are doubtful; see the notes after them.", "structure": {"cell": {"a": 10.352, "b": 6.9, "c": 7.039, "beta": 131.32}, "sites": [["Ag", "4c", 0.1958, 0, 0.6815], ["Sr", "2a", 0, 1.0045, 0], ["Si", "2b", 0, 0.4922, 0.5], ["Se", "4c", 0.1583, 0.6876, 0.849], ["S", "4c", 0.1621, 0.3183, 0.4833]], "relaxed_in": "r²SCAN", "starting_structure": "a calculated one from the Open Quantum Materials Database"}, "values": {"net_doping_per_cm3": [1e+18, 1e+19, 1e+20, 1e+21], "seebeck_coefficient_microvolt_per_K": {"300 K": [382, 194, 60, null], "600 K": [474, 279, 112, null], "900 K": [503, 332, 153, null]}, "seebeck_coefficient_with_scattering_by_density_of_states_microvolt_per_K": {"300 K": [331, 150, 34, null], "600 K": [421, 228, 70, null], "900 K": [429, 276, 101, null]}, "seebeck_coefficient_by_axis_microvolt_per_K": {"best conducting": {"300 K": [382, 194, 60, null], "600 K": [474, 279, 112, null], "900 K": [501, 333, 154, null]}, "second": {"300 K": [382, 194, 60, null], "600 K": [474, 279, 112, null], "900 K": [508, 332, 153, null]}, "third": {"300 K": [381, 193, 59, null], "600 K": [473, 278, 111, null], "900 K": [499, 331, 152, null]}}, "conductivity_over_relaxation_time_1e18_per_ohm_m_s": {"300 K": [0.069, 0.69, 6.3, null], "600 K": [0.066, 0.65, 6.1, null], "900 K": [0.064, 0.62, 5.8, null]}, "conductivity_over_relaxation_time_by_axis_1e18_per_ohm_m_s": {"best conducting": {"300 K": [0.09, 0.89, 8.2, null], "600 K": [0.086, 0.85, 7.9, null], "900 K": [0.084, 0.81, 7.6, null]}, "second": {"300 K": [0.08, 0.8, 7.3, null], "600 K": [0.077, 0.76, 7.1, null], "900 K": [0.074, 0.72, 6.8, null]}, "third": {"300 K": [0.037, 0.37, 3.4, null], "600 K": [0.035, 0.35, 3.2, null], "900 K": [0.034, 0.33, 3.1, null]}}, "undoped_seebeck_coefficient_microvolt_per_K": {"600 K": -164, "900 K": -105}, "undoped_seebeck_coefficient_with_scattering_by_density_of_states_microvolt_per_K": {"600 K": -402, "900 K": -267}, "undoped_seebeck_coefficient_by_axis_microvolt_per_K": {"best conducting": {"600 K": -210, "900 K": -140}, "second": {"600 K": -78, "900 K": -39}, "third": {"600 K": -210, "900 K": -142}}, "undoped_conductivity_over_relaxation_time_1e18_per_ohm_m_s": {"600 K": 0.0006, "900 K": 0.017}, "undoped_conductivity_over_relaxation_time_by_axis_1e18_per_ohm_m_s": {"best conducting": {"600 K": 0.00083, "900 K": 0.024}, "second": {"600 K": 0.00062, "900 K": 0.018}, "third": {"600 K": 0.00034, "900 K": 0.0099}}, "undoped_carriers_of_each_sign_per_cm3": {"600 K": 3600000000000000.0, "900 K": 1.1e+17}, "fermi_level_below_the_valence_band_top_eV": {"300 K": [-0.05, 0.02, 0.17, null], "600 K": [-0.16, -0.03, 0.16, null], "900 K": [-0.28, -0.1, 0.13, null]}, "conductivity_mass_in_electron_masses": {"300 K": [0.41, 0.41, 0.45, null], "600 K": [0.43, 0.43, 0.46, null], "900 K": [0.45, 0.45, 0.48, null]}, "seebeck_mass_in_electron_masses": {"300 K": [0.42, 0.42, 0.44, null], "600 K": [0.43, 0.43, 0.44, null], "900 K": [0.44, 0.44, 0.45, null]}, "highest_power_factor_over_relaxation_time_1e10_W_per_m_K2_s": {"300 K": 2.8, "600 K": 7.7, "900 K": 14}, "doping_at_that_power_factor_per_cm3": {"300 K": 3e+19, "600 K": 7e+19, "900 K": 1e+20}, "seebeck_coefficient_at_that_power_factor_microvolt_per_K": {"300 K": 129, "600 K": 135, "900 K": 138}, "gap_of_these_bands_eV": 0.86}, "ground_state": {"method": "r²SCAN", "program": "dft", "energy_above_hull_meV_per_atom": 22, "magnetic_order": "none"}, "notes_on_the_results": {"notes": ["The undoped crystal's own electrons and holes change the coefficient by 10 μV/K or more up to 10¹⁸ per cm³ at 900 K, and the second set's often at heavier doping and lower temperature too. Those values hang on the gap, and on giving electrons and holes the same relaxation time. r²SCAN usually makes a gap too narrow. HSE06 gives these bands a gap of 1.35 eV.", "The bands have a gap of 0.86 eV, against a gap of 0.86 eV without spin–orbit coupling.", "Within 0.3 eV of their top, the valence bands have maxima at the zone-boundary point k = (1, 0, 0) (one valley). Here k is in the reciprocal axes of the conventional cell. Valleys with a barrier of under 15 meV between them count as one.", "The undoped values hang on the gap, and the coefficient above all on the assumption that electrons and holes have the same relaxation time. At 600 K they hold only for a perfect crystal, since a real one's defects can outnumber so few carriers. At 300 K the gap is too wide for the sums to give them.", "A null Seebeck coefficient at one doping is where the Fermi level would lie over 0.5 eV beyond the gap, which wasn't calculated."]}, "run_times": {"this_property": ["r²SCAN+SOC single point with band energies, 4 runs (8 atoms, 100 k-points): from 12 s (bands at 41 k-points) to 47 s (bands at 112 k-points) on 16 vCPUs, summing to 2.1 min.", "BoltzTraP2, band interpolation and Boltzmann transport (8 atoms, 4 bands, 273 irreducible k-points): 17 s on 4 vCPUs (AMD EPYC).", "BoltzTraP2, band interpolation and search for valleys (8 atoms, 4 bands, 273 irreducible k-points): 16 s on 4 vCPUs (AMD EPYC).", "Together these used 35 vCPU-minutes."]}}